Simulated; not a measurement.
{"formula": "ZnBe3O4", "space_group": "I-42m", "property": "surface energy and band edges", "of": {"face": "(1 0 2)", "termination": "O, with ZnBe3O2 at 0.15 Å beneath it as cut"}, "method": {"name": "r²SCAN on a slab, with HSE06 for the band edges that are marked so", "program": "dft", "known_error": "In our tests on ten faces, ionisation energies were on average 0.4 eV off in HSE06 and 0.8 in r²SCAN, and up to 1.1 and 1.7 too low (MgO), and seven faces' affinities 0.3 and 0.4 eV off on average, and up to 0.9 and 1.2; the surface energy is untested."}, "notes": ["The band edges are the crystal's own, and leave out the face's states in the gap.", "The cut breaks 13.3 Be–O (1.65 to 1.68 Å) and 4.4 Zn–O (1.92 Å) bonds per nm², for the two new faces together.", "The slab is bare and stoichiometric. A learned potential (PET-OMat) chose its cut and starting positions, from which r²SCAN relaxed it, with its middle held. A reconstruction may have been missed.", "The remaining notes are on the crystal's structure and ground state.", "The gap in r²SCAN is typically 20 to 30% too narrow, by our tests."], "structure": {"cell": {"a": 4.021, "c": 7.839}, "sites": [["Zn", "2a", 0, 0, 0], ["Be", "2b", 0, 0, 0.5], ["Be", "4d", 0, 0.5, 0.25], ["O", "8i", 0.2209, 0.2209, 0.3631]], "relaxed_in": "r²SCAN", "starting_structure": "a calculated one from the Materials Project", "slab": {"atoms": 96, "thickness_A": 16.8, "surface_cell": {"a": 4.02, "b": 11.23, "gamma": 90.0}}}, "values": {"surface_energy_J_per_m2": 1.27, "ionisation_energy_eV": 6.82, "electron_affinity_eV": 1.66, "ionisation_energy_hse06_eV": 7.61, "electron_affinity_hse06_eV": 1.24, "gap_at_face_eV": 4.36, "empty_surface_states_below_conduction_bottom_eV": 0.8, "tensile_surface_stress_averaged_over_directions_N_per_m": -0.2, "outer_atoms_move_out_from_slab_middle_A": {"O": -0.06}}, "ground_state": {"method": "r²SCAN", "program": "dft", "energy_above_hull_meV_per_atom": 83, "magnetic_order": "none"}, "run_times": {"this_property": ["The learned potential PET-OMat, first guess at the structure, which DFT may not use (8 atoms): 9 s on 4 vCPUs (Intel Xeon).", "The learned potential PET-OMat, screening and relaxations of candidate slabs, 3 runs (at most 128 atoms): from 80 s (1 face) to 7.0 min (12 faces) on 16 vCPUs (AMD EPYC), summing to 10 min.", "r²SCAN relaxation in a fixed cell, 2 runs (cell with vacuum): 19 s (32 atoms, 16 k-points, 4 steps) and 79 s (64 atoms, 8 k-points, 5 steps) on 4 vCPUs (Intel Xeon).", "r²SCAN relaxation in a fixed cell, 6 runs (cell with vacuum): from 23 s to 67 s (both of those: 80 atoms, 6 k-points, 5 steps) on 16 vCPUs (AMD EPYC), summing to 4.6 min.", "r²SCAN single point, 7 runs: from 6 s (8 atoms, 225 k-points) to 46 s (64 atoms, 10 k-points, cell with vacuum) on 4 vCPUs, summing to 2.5 min.", "r²SCAN single point, 13 runs: from 14 s (80 atoms, 4 k-points, cell with vacuum) to 3.9 min (128 atoms, 56 k-points, cell with vacuum) on 16 vCPUs (AMD EPYC), summing to 9.8 min.", "r²SCAN single point with band energies, 4 runs (cell with vacuum): from 22 s (48 atoms, 25 k-points, bands at 24 k-points) to 97 s (128 atoms, 9 k-points, bands at 20 k-points) on 16 vCPUs (AMD EPYC), summing to 4.5 min.", "r²SCAN single point with band energies, 2 runs (8 atoms, bands at 1 k-point): 5 s (75 k-points) and 5 s (5×5×5 k-mesh) on 4 vCPUs (AMD EPYC).", "HSE06 single point with band energies (8 atoms, 75 k-points, bands at 1 k-point): 6 s on 16 vCPUs (AMD EPYC).", "HSE06 single point, 4 runs (cell with vacuum): from 21 s (32 atoms, 9 k-points) to 64 s (80 atoms, 4 k-points) on 16 vCPUs (AMD EPYC), summing to 3.3 min.", "Together these used 9.0 vCPU-hours.", "These runs were for 4 cuts of its faces together."]}}